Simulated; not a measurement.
{"material": "Ni₂In with Cu on 6 of 16 Ni sites and Bi on 2 of 8 In sites", "family": "alloyed compounds of solder joints and wire bonds", "design": {"compound": "Ni2In", "pad_additive": "Cu", "pad_percent": 40, "solder_additive": "Bi", "solder_percent": 20}, "formula": "Ni5Cu3In3Bi", "started_from": "a measured structure of the plain compound (source paper unknown; Crystallography Open Database 7063465)", "space_group_of_that_start": "P6_3/mmc", "method": "r²SCAN, at 0 K, with the cell and atoms relaxed and without spin–orbit coupling", "check_against_measurements": {"summary": "For plain compounds the change of volume passed its check against diffraction, where differences between two missed by 1.6 percentage points (root mean square, 106 crystals), or 2.1 for those of Fe and Co (19). So did an additive's effect on it in alloys without Fe or Co, missing by 0.8 in 10 series. The heat was compared with calorimetry on 52 crystals, and on 11 additions, whose effects it missed by 3.7 kJ for each mole of atoms, against a bar of 2.5, and the energy above rivals is unchecked.", "properties": {"change of volume": {"bar": "missed, with an error in an additive's effect of 1.01 percentage points in alloys with Fe or Co, the only ones that missed, against a bar of 1 and 1.7 for predicting no change", "least_change_taken_as_resolved": "2.2 percentage points"}, "heat of reaction": {"bar": "missed, with an error in a change of 11 kJ for each mole of atoms, against a bar of 8 and 27 for predicting no change", "least_change_taken_as_resolved": "11.1 kJ/mol of atoms"}}}, "warnings": "The compound is in the lowest of the ordered structures that were tried, which isn't always the one that is known, and it may form only when hot or under pressure. Most measured compounds of Cu, Ni, Fe and Co give out more heat than is calculated, so a positive heat needn't mean that one doesn't form. The rivals are the elements and a list of binary compounds, calculated in the same way, with no solid solutions or ternary compounds. Phonons aren't tested.", "volume_change_on_forming_from_the_solid_elements_percent": -14.72, "heat_of_formation_kJ_per_mole_of_atoms": 3.89, "energy_above_its_rivals_kJ_per_mole_of_atoms": 14.62, "rivals_lowest_mixture_by_shares_of_the_atoms": {"Ni": 0.167, "Cu": 0.25, "Bi": 0.083, "NiIn": 0.5}, "largest_move_of_an_atom_on_relaxing_angstrom": 0.79, "largest_strain_of_the_cells_shape_percent": 6.1, "passes_the_test_of_stability": false, "test_of_stability": "On relaxing, no atom moves by over 0.6 Å and the cell's shape strains by at most 12%. The crystal also lies at most 5 kJ for each mole of atoms above its rivals, or, if the compound without additives already lies above its own rivals, at most 5 kJ more than that.", "volume_cubic_angstrom_per_atom": 14.397, "density_g_per_cm3": 9.972, "structure_before_relaxing": {"cell_angstrom": [[6.8599, 0.0, 0.0], [-1.3624, 6.7232, 0.0], [-2.7487, -3.3616, 7.5212]], "symbols": ["Cu", "Ni", "Cu", "Ni", "Bi", "Bi", "Cu", "Ni", "Ni", "Cu", "In", "In", "Cu", "Ni", "Ni", "Ni", "In", "In", "Cu", "Ni", "Ni", "Ni", "In", "In"], "fractional_positions": [[0.0, 0.0, 0.0], [0.25, 0.75, 0.0], [0.29167, 0.04167, 0.33333], [0.70833, 0.95833, 0.16667], [0.54167, 0.79167, 0.33333], [0.45833, 0.20833, 0.16667], [-0.0, -0.0, 0.5], [0.25, 0.75, 0.5], [0.29167, 0.04167, 0.83333], [0.70833, 0.95833, 0.66667], [0.54167, 0.79167, 0.83333], [0.45833, 0.20833, 0.66667], [0.5, 0.5, 0.0], [0.75, 0.25, 0.0], [0.79167, 0.54167, 0.33333], [0.20833, 0.45833, 0.16667], [0.04167, 0.29167, 0.33333], [0.95833, 0.70833, 0.16667], [0.5, 0.5, 0.5], [0.75, 0.25, 0.5], [0.79167, 0.54167, 0.83333], [0.20833, 0.45833, 0.66667], [0.04167, 0.29167, 0.83333], [0.95833, 0.70833, 0.66667]]}, "structure_after_relaxing": {"cell_angstrom": [[6.964, -0.0675, 0.3027], [-1.4479, 6.7188, -0.2672], [-2.4233, -3.5598, 7.4041]], "symbols": ["Cu", "Ni", "Cu", "Ni", "Bi", "Bi", "Cu", "Ni", "Ni", "Cu", "In", "In", "Cu", "Ni", "Ni", "Ni", "In", "In", "Cu", "Ni", "Ni", "Ni", "In", "In"], "fractional_positions": [[0.01057, -0.0034, 0.01307], [0.25872, 0.76962, 0.03062], [0.2695, 0.06824, 0.35909], [0.71375, 0.93121, 0.1382], [0.53737, 0.80463, 0.33847], [0.47747, 0.20958, 0.15852], [-0.00294, -0.00236, 0.5003], [0.22911, 0.7547, 0.47816], [0.23069, 0.09524, 0.82659], [0.78979, 0.90283, 0.69403], [0.48472, 0.80761, 0.80964], [0.51333, 0.18351, 0.69216], [0.47592, 0.51033, -0.02706], [0.7732, 0.22204, -0.00112], [0.79511, 0.58293, 0.38296], [0.20753, 0.43705, 0.13762], [0.0254, 0.3135, 0.33093], [0.94514, 0.67552, 0.15812], [0.50227, 0.49626, 0.5089], [0.73966, 0.25471, 0.48757], [0.74867, 0.59864, 0.83002], [0.24984, 0.3849, 0.64726], [-0.00483, 0.33136, 0.81522], [1.03003, 0.67137, 0.69089]]}, "additives_sites": "One ordered arrangement, the lowest that the learned potential PET-MAD found on relaxing candidates. It also gave the starting volume.", "run_times": ["search of arrangements with the learned potential PET-MAD (24 atoms): 109 s on 16 vCPUs (AMD EPYC).", "r²SCAN relaxation of the cell (24 atoms): 3,420 s on 16 vCPUs (AMD EPYC).", "r²SCAN relaxation of the cell (24 atoms): 1,090 s on 60 vCPUs (AMD EPYC).", "r²SCAN bands in the DFT code (24 atoms): 115 s on 60 vCPUs (AMD EPYC)."]}